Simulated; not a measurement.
{"formula": "Sr2RhO4", "space_group": "I4_1/acd", "property": "band gap", "method": {"name": "HSE06, without phonons or spin–orbit coupling", "program": "dft", "known_error": "In our one test on a magnet of a 4d or 5d metal HSE06's gap was about 2 eV wider than the measured one, and in 44 magnetic insulators of 3d metals it missed by 0.7 eV on average."}, "notes": ["The least direct gap is taken within one spin.", "HSE06's band edges were sought on its k-mesh, at points where the ground state's bands lie at or near their edges, and where its own levels pointed to a narrower gap. So a place that symmetry doesn't fix is usually taken from those bands, and is only rough.", "An atomic sphere holds only a third to three quarters of a 4d or 5d ion's spin.", "Coordinates of k are in the reciprocal axes of the conventional cell.", "The remaining notes are on the crystal's structure and ground state.", "Without a U, r²SCAN can turn an insulating oxide or halide with moments into a metal.", "r²SCAN can give a metal moments that are too large, or that the real one lacks, and can choose the wrong order."], "caution": "Some of these results are doubtful; see the notes after them.", "values": {"band_gap_eV": 1.24, "gap_type": "indirect", "valence_top_at": "near k = (0.25, 0, 0.25)", "conduction_bottom_at": "near k = (0.49, 0.01, 0)", "least_direct_gap_eV": 1.34, "least_direct_gap_at": "near k = (0.47, 0.01, 0.04)", "sizes_of_the_largest_moments_within_atomic_spheres_μB": {"Rh": 0.56, "O": 0.11}}, "structure": {"origin_choice": 2, "cell": {"a": 5.447, "c": 25.846}, "sites": [["Sr", "16d", 0, 0.25, 0.0508], ["Rh", "8a", 0, 0.25, 0.375], ["O", "16d", 0, 0.25, 0.2953], ["O", "16f", 0.2001, 0.4501, 0.125]], "relaxed_in": "r²SCAN", "starting_structure": "a calculated one from the Materials Project"}, "ground_state": {"method": "r²SCAN", "program": "dft", "energy_above_hull_meV_per_atom": 0, "band_gap_eV": 0.0, "magnetic_order": "ferromagnetic", "kind_of_order_is_decided_in_this_method": false}, "notes_on_the_results": {"notes": ["At their nearest, the two edges' k-points lie 0.28 Å⁻¹ apart.", "Both edges belong to the minority spin.", "HSE06's state is the lower of two that were found with the d or f orbitals filled differently, by 12 meV per atom.", "HSE06 can hold up moments and open a false gap in a compound of a 4d or 5d metal that is really a metal, as many ruthenates and molybdates are.", "The structure was relaxed as a metal's, since r²SCAN leaves it no gap.", "The remaining notes are on the crystal's structure and ground state.", "The crystal's relaxation began in space group C2/c with 28 atoms in the primitive cell, and ended within 0.03 Å of the higher symmetry of space group I4_1/acd.", "The magnetic order is undecided, since the lowest states are too close to rank with confidence.", "The ground state leaves out spin–orbit coupling, which is strong on Rh, and can change or remove the moments, and with them the order and any gap."]}, "run_times": {"this_property": ["HSE06 single point with band energies (28 atoms, 75 k-points, bands at 10 k-points, spin-polarised): 13 min on 32 vCPUs (AMD EPYC).", "PBEsol+U single point, 3 runs (28 atoms, 9 k-points, spin-polarised): 35 s to 2.0 min each on 4 vCPUs (AMD EPYC), summing to 4.0 min.", "PBEsol+U search for the lowest filling of the orbitals (28 atoms, 9 k-points, spin-polarised, light settings): 6.4 min on 4 vCPUs (AMD EPYC).", "PBEsol+U single point (28 atoms, 9 k-points, spin-polarised): 16 s on 4 vCPUs (AMD EPYC).", "HSE06 single point with band energies, 5 runs (28 atoms, 75 k-points, spin-polarised): from 3.2 min to 3.7 min (both of those: bands at 15 k-points) on 32 vCPUs (AMD EPYC), summing to 17 min.", "Together these used 17 vCPU-hours."]}}